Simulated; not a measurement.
{"what": "Modifying a surface, as before an etch: OH replaced by Cl, on a rearranged form of amorphous Ta₂O₅ with OH", "coverage": "2 exchanges in the cell, which is 1.6 per nm²", "series": "The coverage changes, through 1, 2, 3 and 4 in the cell.", "method": "Plane-wave PAW DFT in our DFT code, with a smooth cutoff centred on 570 eV, a Γ-centred 2×2 mesh, a dipole correction, and Gaussian smearing of 0.02 eV, extrapolated to zero. Slabs and gases were relaxed in r²SCAN+rVV10. RPBE, rev-vdW-DF2 and HSE06 are single points on the r²SCAN+rVV10 structures and lattice, and of those only rev-vdW-DF2 has dispersion. The cell keeps the untreated lattice, so a modified layer can be strained. Energies have no zero-point, thermal or spin–orbit terms, and none is a barrier. Each slab's energy had a search for lower electronic states, spin-polarised ones included (a lighter one in HSE06). Each gas is the lowest of a few shapes, in each functional's own lowest spin, which needn't be the measured ground state.", "starting_surface": "Ta₂₄H₁₂O₆₆, over 127.0 Å². The slab was cut from a glass that the learned potential PET-MAD-S 1.6 quenched from the melt, and that r²SCAN+rVV10 relaxed to zero stress. Its lower part is held, and carries three split water molecules. That potential placed the water, and annealed the slab, and r²SCAN+rVV10 then chose among several forms. This is one patch of 1.3 nm² of one glass, whose sites differ from each other and from other patches'. All that, and any count in its name, describes the surface as it was first made. A further search with nothing added, on learned potentials and then in DFT, found a rearranged form, which is the start here. Its energy against the first, in eV a cell, is -1.00 in r²SCAN+rVV10, -0.46 in RPBE and -0.94 in rev-vdW-DF2. Back bonds broken: 5 Ta–O. New ones: 2 Ta–O. It has 2 fewer OH and 1 more H₂O. Some H has gone into the slab, down to 3.2 Å under the first form's top cation. Atoms other than H, N, O, S and halogens that lie over 1.2 Å from the first places that they best match: 1 Ta (up to 2.4 Å). A real surface needn't have this form.", "search": "Basin hopping with short anneals, on the learned potentials PET-MAD-XS and PET-MAD-S (1.6), which have no spin, tried 5,279 structures, with the added atoms on the surface, in its bonds and beneath it. The lowest from a search that began on the surface as it was first made was a start and a candidate too. The lowest structures at a neighbouring coverage (after a further search) and with other added elements were also tried here, first on a learned potential. The surface's own atoms could move, but none was added or lost beyond the exchange, which fixes only the net composition. A structure didn't count if a molecule had come off (but for a hydride that hydrogen bonds hold), if two like added atoms had bonded, if one lay among the held atoms, or if it stood over 6 Å above the starting top. DFT calculated 17 of them and relaxed 13, with PET-MAD-S choosing the optimiser's steps. The lowest in this cell needn't be the real surface's form, nor one that it can reach.", "known_errors": "This surface's values haven't been checked against measurements. On elemental metals, r²SCAN+rVV10 overbound 14 measured adatoms by a mean 12% of their bonds (0.41 eV), and RPBE erred by 5%. Against nine measured enthalpies of reactions among main-group gases, the bare electronic energies were off by a mean 2% (0.16 eV) in r²SCAN+rVV10, 8% in RPBE, 5% in rev-vdW-DF2 and 2% in HSE06. Against four of tungsten's fluorides, which also lack spin–orbit coupling, r²SCAN+rVV10 overbound by a mean 7% (0.9 eV). Removal energies haven't been checked against measurements, and aren't etch rates. They can jump by several eV between coverages, with how well the hole heals. Of about 1,600 whose remaining atoms another calculation also reached, a fifth were over 10% lower with the rest in its lowest known form. RPBE's removal energies can be far below the others'. In one test each on Si, TiN and HfO₂, relaxing the slabs in RPBE at its own volume raised them by 1, 5 and 19% (up to 0.65 eV), which closed under a fifth of that difference. A second search, twice as hard and from another seed, ended over 0.05 eV a cell above or below the first in 3 of 78 plain overlayers, and in 33 of 76 rebuilt layers. Those 33 differed by a median 3% of the mean reaction energy (0.04 eV), and four by over 10%. On the same structures and one k-point, VASP differed from our DFT code by a mean 0.7% in both 173 reaction energies (0.01 eV) and 100 removal energies (0.03 eV).", "lowest_structure_in_r²SCAN+rVV10": "The added atoms lie on the surface, and break none of its back bonds.", "reaction_energies_eV (negative is downhill)": [{"reaction": "OH(surface) + HCl(g) → Cl(surface) + H₂O(g)", "mean_from_the_starting_surface": {"r²SCAN+rVV10": -0.24, "RPBE": -0.24, "rev-vdW-DF2": -0.23, "HSE06": -0.25}, "methods_on_its_sign": "they agree", "mean_from_1_to_2_in_the_cell": {"r²SCAN+rVV10": -0.23, "RPBE": -0.22, "rev-vdW-DF2": -0.22, "HSE06": -0.23}}, {"reaction": "OH(surface) + 1/2 Cl₂(g) → Cl(surface) + 1/2 O₂(g) + 1/2 H₂(g)", "mean_from_the_starting_surface": {"r²SCAN+rVV10": 1.28, "RPBE": 1.22, "rev-vdW-DF2": 1.33, "HSE06": 1.39}, "methods_on_its_sign": "they agree"}], "the_modified_layer": {"about": "All in r²SCAN+rVV10, as means over each group. For the surface's own atoms, two numbers are the values before and after the modification. Bonds are judged by distance. A back bond joins two of the starting surface's atoms, other than H and terminal groups, and counts as broken once it's 25% longer or another atom has gone into it. ICOHP (more negative for a stronger covalent bond, and not a bond energy) and the bond order ICOBI come from our DFT code's own, still provisional projection, and compare only between bonds of the same elements. Bader's charges are left out where their basins are in doubt. Löwdin's depend on the projection, and show only trends.", "added_atoms": [{"atoms": "2 Cl, bonded to 1 Ta", "height_over_those_Å": 1.78, "Bader_charge_e": -0.62, "Löwdin_charge_e": -0.34, "Cl–Ta": {"length_Å": 2.365, "ICOHP_eV": -5.01, "ICOBI": 0.82}}], "lowest_and_highest_added_atom_over_the_starting_top_Å": [-2.63, -0.11], "mean_distance_to_the_nearest_like_added_atom_Å": {"Cl": 4.34}, "the_surface's_atoms": [{"atoms": "2 Ta, bonded to 1 Cl of the added atoms", "rise_Å": -0.03, "Bader_charge_e": [3.07, 3.0], "change_of_Löwdin_charge_e": -0.09, "back_bonds_an_atom": {"before": 4.5, "kept": 4.5}, "kept_back_bonds": {"to": "O", "length_Å": [2.008, 1.987], "ICOHP_eV": [-5.82, -6.07], "ICOBI": [0.699, 0.748]}}], "broken_back_bonds_in_the_cell": 0}, "levels_eV": {"about": "The edges are the highest filled and lowest empty levels on the mesh, from the vacuum over the top face. The whole slab's are often states of its untreated back, so the upper half's take only levels with a third or more of their weight above about the starting slab's middle, and can jump by 1 eV or more as a level crosses that share. They are a thin slab's, which may be surface states, and aren't the bulk's ionisation energy or electron affinity.", "edges": {"r²SCAN+rVV10": {"before": {"whole_slab": [-7.5, -3.76], "upper_half": [-7.5, -3.62]}, "after": {"whole_slab": [-7.92, -4.2], "upper_half": [-7.92, -4.08]}}, "HSE06": {"before": {"whole_slab": [-8.31, -3.5], "upper_half": [-8.31, -3.35]}, "after": {"whole_slab": [-8.59, -3.94], "upper_half": [-8.59, -3.79]}}}, "rise_of_the_vacuum_level_over_the_held_atoms'_potential": {"r²SCAN+rVV10": 0.43, "RPBE": 0.44, "rev-vdW-DF2": 0.41, "HSE06": 0.42}}, "other_structures": {"others_that_r²SCAN+rVV10_relaxed_to_within_0.01_to_0.2_eV_a_cell": 1, "some_with_other_sites_or_bonds (which needn't be the next lowest)": [{"r²SCAN+rVV10_energy_above_this_one_eV_a_cell": 0.22, "added_atoms": "1 Cl bonded to 1 Ta; 1 Cl bonded to 1 Ta, with at least one of those over 0.6 Å above it. Broken bonds of the surface's own: 0."}]}, "structure": {"about": "Relaxed in r²SCAN+rVV10, in Cartesian Å, and without its 63 deepest atoms.", "cell": [[11.128, 0.0, 0.0], [-0.443, 11.412, 0.0], [0.0, 0.0, 32.0]], "added": ["Cl 4.75 0.24 14.44", "Cl 0.80 11.19 11.92"], "others": ["H 6.97 10.85 14.61", "O 6.98 10.61 13.68", "H 8.28 10.99 12.77", "Ta 5.41 10.89 12.52", "O 4.60 9.10 12.45", "H 9.74 11.26 12.07", "O 8.78 11.26 11.94", "O 6.59 1.24 11.86", "O 5.69 6.81 11.41", "O 3.86 11.41 11.41", "O 8.45 6.00 11.25", "O 6.53 10.14 11.11", "O 0.25 6.68 11.00", "O 6.57 4.00 10.97", "Ta 4.18 8.03 10.97", "O 3.03 6.44 10.93", "O 8.96 8.74 10.84", "O 2.60 9.07 10.62", "O 9.13 2.86 10.56", "Ta 7.18 2.21 10.40", "Ta 6.76 5.74 10.39", "Ta 2.51 10.93 10.28", "Ta 9.65 7.11 10.22", "Ta 8.09 10.36 10.09", "Ta 1.57 5.78 9.97", "O 0.84 3.90 9.93", "O 2.55 1.40 9.74", "O 9.86 11.08 9.63", "O 7.83 0.66 9.49", "O 4.87 8.60 9.33", "O 5.63 2.28 9.21", "O 10.09 5.39 9.15", "Ta 10.03 3.56 9.09", "O 3.05 4.40 9.08", "O 7.84 6.85 8.99"]}, "run_times": ["r²SCAN+rVV10 relaxation of the starting surface in our DFT code, with other functionals' single points, 2 runs (102 atoms): 768 to 1,795 s each on 16 vCPUs (AMD EPYC, AMD EPYC 9755).", "r²SCAN+rVV10 relaxations of a gas in our DFT code, with other functionals' single points, 5 runs (2 to 3 atoms): 29 to 800 s each on 8 vCPUs (AMD EPYC).", "r²SCAN+rVV10 relaxations with the treatment undone, in our DFT code (102 atoms): 1,117 s on 16 vCPUs (AMD EPYC 9755).", "HSE06 single points in our DFT code, from r²SCAN+rVV10's states, 2 runs (100 to 102 atoms): 68 s each on one H100.", "basin hopping on the learned potentials PET-MAD-XS and PET-MAD-S (1.6), 4 runs (100 atoms): 925 to 1,377 s each on 16 vCPUs (AMD EPYC, Intel Xeon).", "r²SCAN+rVV10 relaxations of a coverage's candidates in our DFT code, with other functionals' single points (100 atoms): 6,057 s on 16 vCPUs (Intel Xeon 6975P-C).", "relaxations with a learned potential, and not DFT, 3 runs (100 atoms): 1 to 4 s each on one shared H100.", "a look for atoms to remove, on the learned potential PET-MAD-S (1.6): 1 s on 16 vCPUs (AMD EPYC 9755)."]}